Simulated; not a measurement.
{"formula": "Gd(NO3)(OH)2", "space_group": "P2_1", "property": "relaxed structure and ground state", "method": {"name": "PBEsol", "program": "VASP 6.6.1", "in_general": "The crystal is relaxed with density functional theory in VASP, a plane-wave PAW code, using PBEsol, a GGA functional, with spin. DFT starts from a learned potential's guess (PET-MAD or PET-OMat) where that lies near the starting structure, and from the starting structure too where the guess goes far. A few collinear magnetic orders are tried wherever a moment survives, and the relaxation keeps the starting symmetry unless such an order lowers it. All this is at 0 K, for perfectly ordered crystals, without zero-point energy, spin–orbit coupling, a Hubbard U or long-range dispersion forces. VASP gives the energies, forces and stresses, and our own optimiser moves the atoms and the cell, with the stress corrected for the finite cutoff."}, "values": {"volume_Å3_per_atom": 9.9, "density_g_per_cm3": 4.72, "formation_energy_eV_per_atom": -1.606, "band_gap_eV": 3.4, "least_direct_gap_eV": 3.4, "magnetic_order": "antiferromagnetic", "net_spin_moment_μB_per_formula_unit": 0.0, "largest_atomic_spin_moment_μB": 6.83}, "structure": {"cell": {"a": 6.31, "b": 3.699, "c": 7.675, "beta": 96.05}, "sites": [["Gd", "2a", 0.2388, 0, 0.4103], ["N", "2a", 0.2794, 0.3705, 0.0724], ["H", "2a", 0.0885, 0.9981, 0.76], ["H", "2a", 0.3353, 0.4776, 0.6951], ["O", "2a", 0.0175, 0.0067, 0.6404], ["O", "2a", 0.1543, 0.1086, 0.085], ["O", "2a", 0.3119, 0.5032, 0.9317], ["O", "2a", 0.3741, 0.4929, 0.2165], ["O", "2a", 0.3773, 0.4933, 0.5758]], "relaxed_in": "PBEsol", "starting_structure": "a measured one from the Crystallography Open Database", "before_relaxation": {"space_group": "P2_1", "cell": {"a": 6.355, "b": 3.723, "c": 7.749, "beta": 96.92}, "sites": [["Gd", "2a", 0.2369, 0, 0.4086], ["N", "2a", 0.2769, 0.3697, 0.0728], ["H", "2a", 0.0838, 0.9987, 0.7533], ["H", "2a", 0.3261, 0.4976, 0.6797], ["O", "2a", 0.02, 0.0097, 0.6403], ["O", "2a", 0.1529, 0.1111, 0.0842], ["O", "2a", 0.3104, 0.5017, 0.9319], ["O", "2a", 0.371, 0.4787, 0.2138], ["O", "2a", 0.3785, 0.5037, 0.5749]]}}, "measured": ["Measured at an unlisted temperature: a = 6.355 Å, b = 3.723 Å, c = 7.749 Å and β = 96.92° (Song et al., Chemistry of Materials, 2017; COD 4002700). The relaxed volume is 2.1% smaller. In the measured cell, the relaxed fractional coordinates put every atom but H within 0.06 Å of its measured place, and every H within 0.15 Å. A measured place of H is often rough, above all where it was found with X-rays, which hardly see H and put it too near the atom that it is bonded to."], "notes_on_the_results": {"notes": ["Relaxed Gd(NO₃)(OH)₂: space group P2_1, 18 atoms in the primitive cell, 9.90 Å³ per atom, 4.72 g/cm³", "Neighbours: Gd has 9 O at 2.34 to 2.59 Å. N has 3 O (1 at 1.22, 1 at 1.26 and 1 at 1.28 Å). H1 has 1 O at 0.98 Å, and faces 1 O at 2.52 Å (O–H···O 159°). H2 has 1 O at 0.98 Å, and faces 1 O at 1.84 Å (O–H···O 167°). O1 and O5 have 1 H at 0.98 Å and 3 Gd at 2.34 to 2.48 Å. O2 has 1 N at 1.26 Å and 1 Gd at 2.53 Å. O3 has 1 N at 1.22 Å. O4 has 1 N at 1.28 Å and 2 Gd at 2.56 and 2.59 Å. The shortest Gd–Gd distance is 3.70 Å.", "The strongest bonds, judged by their lengths, form layers, and the shortest contact between those is H–O at 1.84 Å. Between atoms other than H it is O–O at 2.81 Å.", "DFT ends in this structure both from the starting structure and from a learned potential's guess.", "Formation energy: −1.606 eV per atom, from hcp Gd (space group P6_3/mmc, antiferromagnetic in PBEsol, unlike the real metal), N₂ molecules, H₂ molecules and O₂ molecules.", "Magnetism: antiferromagnetic, with no net moment. Spins are parallel out to 3.70 Å, and opposed in all of the Gd–Gd pairs at 3.90 Å. The spins form alternating (100) layers, 3.0 to 3.3 Å apart. The moments within atomic spheres, whose radii are about 0.4 of each atom's shortest bond and so grow with it, are Gd ±6.83 μB.", "No state is clearly lower than this one, of those found from ten collinear starts. On the structure relaxed from parallel spins, rougher runs with fewer k-points give the states these energies in meV per Gd, by the share of Gd–Gd pairs that are opposed: all at 3.70 Å, half at 3.91 Å, none at 6.31 Å and half at 6.94 Å, −1.8; all at 3.70 Å, half at 3.91 Å, all at 6.31 Å and half at 6.94 Å, −1.4; none at 3.70 Å, all at 3.91 Å, none at 6.31 Å and none at 6.94 Å, −1.3; this order (none at 3.70 Å, all at 3.91 Å, none at 6.31 Å and all at 6.94 Å), −1.2; parallel, 0. With each relaxed and with the full k-points, this state lies 1.1 meV per Gd below parallel spins. The list leaves out further states, from −0.9 up.", "Band gap (PBEsol): 3.40 eV, direct, at a point near k = (0.42, 0.41, −0.08). The conduction bands are as low at the zone-boundary point k = (0, 0.5, 0), to within 0.01 eV. Here k is in the reciprocal axes of the conventional cell."]}, "run_times": {"this_calculation": ["VASP, PBEsol single point, 16 runs (spin-polarised, light settings): from 35 s (18 atoms, 30 k-points) to 3.0 min (36 atoms, 16 k-points) on 32 vCPUs, summing to 22 min.", "The learned potential PET-OMat, finite-difference Hessian to precondition DFT's relaxation, 6 runs: from 11 s (18 atoms) to 25 s (36 atoms) on 4 vCPUs (AMD EPYC), summing to 93 s.", "VASP, PBEsol relaxation, 6 runs (spin-polarised): from 3.5 min (18 atoms, 18 k-points, 8 steps) to 27 min (36 atoms, 60 k-points, 3 steps) on 32 vCPUs, summing to 54 min.", "VASP, PBEsol single point with band energies (18 atoms, 120 k-points, bands at 309 k-points, spin-polarised): 13 min on 32 vCPUs (Intel Xeon).", "Together these used 47 vCPU-hours."]}}